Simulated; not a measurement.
{"formula": "BeS", "space_group": "P6_3mc", "property": "relaxed structure and formation energy", "method": {"name": "r²SCAN", "program": "dft", "known_error": "On compounds other than oxides and halides in our tests, it missed measured formation enthalpies by 0.06 eV per atom and volumes by 1.6% on average. Its competing phases and elements may have used any of our builds. Put on one zero, their energies agreed within 0.13 meV per atom in nine of ten, but about one magnetic run in fifty ended in another state."}, "notes": ["A learned potential took the relaxation's first steps, and DFT finished it. No distortion of lower symmetry was looked for, except any that an order of spins or orbitals brings, so the crystal may be unstable against one.", "The hull is built from a list of measured and predicted phases of these elements, in the same method. Most of those were relaxed by a learned potential and then loosely by DFT, which in a few left the potential's cell as it was.", "The formation energy is relative to hcp Be and orthorhombic S₈.", "The list of phases keeps few compounds that are far from stable, so others may well be bound, and the lowest mixture would then be lower.", "The gap in r²SCAN is typically 20 to 30% too narrow, by our tests."], "values": {"formation_energy_eV_per_atom": -1.214, "energy_above_hull_meV_per_atom": 8, "cohesive_energy_eV_per_atom": 4.59, "band_gap_eV": 4.09, "gap_is_direct": false, "least_direct_gap_eV": 5.64, "density_g_per_cm3": 2.36, "volume_Å3_per_atom": 14.46, "magnetic_order": "none", "dimensions_of_bonding": 3, "is_polar": true, "nearest_neighbours_Å": {"Be–S": 2.11}, "neighbours": {"Be": "4 S (3 at 2.11 and 1 at 2.12 Å) [BeS₄ tetrahedron]", "S": "4 Be (3 at 2.11 and 1 at 2.12 Å)"}, "shortest_distances_of_other_pairs_Å": {"Be–Be": 3.43}, "lowest_mixture_of_other_formulas": [{"formula": "Be", "share_of_atoms": 0.5}, {"formula": "S", "share_of_atoms": 0.5}], "energy_above_that_mixture_meV_per_atom": -1214}, "measured": ["Measured on BeS (F-43m): band gap 5.5 eV.", "Measured on BeS (F-43m): cohesive energy 824 kJ/mol (heats of formation).", "Measured on BeS (F-43m): cohesive energy 199.7 kcal/mol.", "Measured on BeS (F-43m): cohesive energy 824 kJ/mol, or 4.27 eV per atom (heats of formation).", "Measured on BeS (ZnS type, F-43m): density 2.36 g/cm³.", "Measured on BeS (cubic, F-43m): density 2.37 g/cm³ (theoretical density).", "Measured on BeS (F-43m): formation enthalpy -56.1 kcal/mol (298 K).", "Measured on BeS (F-43m): formation enthalpy -55.8 kcal/mol (298 K).", "Measured on BeS (F-43m): formation enthalpy -233 kJ/mol (298 K, thermochemical tables)."], "structure": {"cell": {"a": 3.434, "c": 5.661}, "sites": [["Be", "2b", "1/3", "2/3", 0], ["S", "2b", "1/3", "2/3", 0.374]], "relaxed_in": "r²SCAN", "before_relaxation": {"source": "a calculated one from the Alexandria database", "space_group": "P6_3mc", "cell": {"a": 3.439, "c": 5.666}, "sites": [["Be", "2b", "1/3", "2/3", 0], ["S", "2b", "1/3", "2/3", 0.3741]]}}, "notes_on_the_results": {"notes": ["Through its 4 S, Be shares corners with 12 Be (Be–S–Be 109 to 110°).", "The crystal lies 8 meV per atom above another structure of this formula, a measured one (COD 9008836) in space group F-43m. That structure has a formation energy of −1.222 eV per atom and 14.4 Å³ per atom, and is listed with 2 atoms in its primitive cell. On its own mesh of k-points, that structure's gap is 3.7 eV in r²SCAN.", "No moments survive from a start with parallel spins.", "The band gap is indirect, from Γ to K. The least direct gap lies at M."]}, "run_times": {"relaxation_and_ground_state": ["The learned potential PET-MAD, first guess at the structure, which DFT may not use (4 atoms): 16 s on 4 vCPUs (AMD EPYC).", "r²SCAN single point, 2 runs (4 atoms): 5 s (196 k-points, spin-polarised) and 6 s (847 k-points) on 4 vCPUs (AMD EPYC).", "r²SCAN relaxation (4 atoms, 196 k-points, 5 steps): 6 s on 4 vCPUs (AMD EPYC).", "r²SCAN single point with band energies, 2 runs (4 atoms, 196 k-points): 5 s (bands at 12 k-points) and 7 s (bands at 96 k-points) on 4 vCPUs (AMD EPYC).", "Together these used 3.0 vCPU-minutes."]}}